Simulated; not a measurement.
{"formula": "V14Cr", "space_group": "P4_2/mnm", "property": "orbital make-up of the electronic states", "method": {"name": "r²SCAN, with Löwdin's projections of the states", "program": "our DFT code", "known_error": "In our tests on 61 crystals, our DFT code and VASP agreed within 0.05 eV on a centre and 1 point on a share nine times in ten, but another choice of orbitals often changes a share by 10 to 60% of itself, and typically moves a centre by 0.1 eV, or by 0.3 for an early metal's d and 0.7 for a metal's p."}, "notes": ["Our DFT code projects the states on free atoms' orbitals, made orthogonal by Löwdin's method, and our own script averages over energy, so counts and shares are approximate.", "A shell's centre is the mean energy of the middle 80% of its filled states, over all its element's atoms, and its marks are the means around their 10% and 90% points. Its count includes its share of the bonds, so a formally empty shell has one too.", "Energies are from the Fermi level, and states are counted down to −17 eV. A shell may have gaps between its marks, so its centre is a mean and needn't be a level. Weight in a distant band can pull a mark far out, and the centre too.", "Densities of states are of both spins, and are converged to about 5%, except beside narrow peaks and in dips. Those at the Fermi level are averaged over about 0.1 eV, so beside a steep edge they take in its tail.", "The rest of the states lies in shells that aren't named, such as most elements' outer s, or in no orbital, as between the atoms. Most metals' empty p shells aren't projected on, so their neighbours' counts and shares take in part of that weight.", "The remaining notes are on the crystal's structure and ground state.", "r²SCAN puts the magnetic metals Cr, Fe and Co too low in energy beside many of their compounds, so one that has been made can seem unstable, most of all where that element is among its competing phases."], "caution": "The crystal's structure or ground state is in some doubt; see the notes after the results.", "values": {"filled_shells": {"V 3d": {"electrons_per_atom": 4.0, "centre_eV": -1.47, "lower_mark_eV": -3.0, "upper_mark_eV": -0.4}, "Cr 3d": {"electrons_per_atom": 5.2, "centre_eV": -1.76, "lower_mark_eV": -3.2, "upper_mark_eV": -0.6}}, "states_at_the_fermi_level_per_eV_per_atom": 0.71, "mean_states_per_eV_per_atom_in_ranges_from_the_fermi_level": {"−1.5 to 0 eV": 1.76, "−0.3 to 0 eV": 0.93, "0 to 0.3 eV": 0.8, "0 to 1.5 eV": 1.03}, "shares_at_the_fermi_level_percent": {"V 3d": 84, "Cr 3d": 4, "the rest": 12}, "states_at_the_fermi_level_per_eV_per_atom_of_its_element": {"V 3d": 0.64, "Cr 3d": 0.47}}, "structure": {"cell": {"a": 9.211, "c": 4.76}, "sites": [["V", "4f", 0.3951, 0.3951, 0], ["V", "8i", 0.0665, 0.7416, 0], ["V", "8i", 0.1282, 0.4654, 0], ["V", "8j", 0.1807, 0.1807, 0.2514], ["Cr", "2a", 0, 0, 0]], "relaxed_in": "r²SCAN", "starting_structure": "a calculated one from the Open Quantum Materials Database"}, "ground_state": {"method": "r²SCAN", "program": "our DFT code", "energy_above_hull_meV_per_atom": 38, "magnetic_order": "antiferromagnetic"}, "notes_on_the_results": {"notes": ["Within 1.5 eV of the Fermi level the density of states, per eV and atom and averaged over about 0.1 eV, is highest (2.33) at −1.15 eV. It stays above half of that from −1.78 to −0.28 eV, which reaches beyond those 1.5 eV. Within 1.5 eV of the Fermi level it is lowest (0.62) at +0.10 eV.", "The remaining notes are on the crystal's structure and ground state.", "DFT often gives a metal weak moments that the real one lacks, so this one's may not be real."]}, "run_times": {"this_property": ["Our DFT code, r²SCAN single point with density of states (30 atoms, 128 k-points, 686-point k-mesh for the density of states, spin-polarised): 12 min on 16 vCPUs (Intel Xeon)."]}}